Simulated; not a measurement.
{"formula": "CuAlO2", "space_group": "P6_3/mmc", "property": "large polarons", "method": {"name": "r²SCAN, by Fröhlich's model and Feynman's solution of it, from the band masses, the Born charges and the vibrations at Γ", "program": "dft", "known_error": "In our tests on six simple semiconductors and halides, the electrons' coupling lay within 20% of the value that follows from measurements in five (listed by Devreese, arXiv:cond-mat/0004497) and was half of it in CuCl (whose measured phonon we took from memory), and holes, edges of d or f bands and compounds of Pb, Bi or Po weren't tested."}, "notes": ["Masses are in electron masses, at the polar phonons' energy from each band edge, and α is the Fröhlich coupling. The model leaves out short-range forces, which can trap a carrier whatever its α.", "The remaining notes are on the crystal's structure and ground state.", "r²SCAN puts Cu's and Ag's filled d levels too high, so such a compound's gap is typically 0.8 to 1.5 eV too narrow, and can close."], "values": {"electron_frohlich_coupling": 0.929, "electron_polaron_binding_meV": 78, "electron_polaron_mass_m_e": 0.89, "hole_frohlich_coupling": null, "hole_polaron_binding_meV": null, "hole_polaron_mass_m_e": null, "mean_longitudinal_polar_phonon_meV": 85}, "structure": {"cell": {"a": 2.845, "c": 11.295}, "sites": [["Cu", "2c", "1/3", "2/3", 0.25], ["Al", "2a", 0, 0, 0], ["O", "4f", "1/3", "2/3", 0.0853]], "relaxed_in": "r²SCAN", "starting_structure": "a measured one from the Crystallography Open Database"}, "ground_state": {"method": "r²SCAN", "program": "dft", "energy_above_hull_meV_per_atom": 0, "magnetic_order": "none"}, "notes_on_the_results": {"notes": ["ε∞ is 5.25 and ε₀ is 9.05, and 1/ε∞ − 1/ε₀, as a mean over directions, is 0.0799. The longitudinal polar modes that screen most lie between 72 and 106 meV.", "Electrons, at Γ: the conductivity mass is 0.73, and α uses ⟨√m⟩² = 0.82. Summed over the polar modes, α is 0.93, and with a mean phonon of 83 meV the length √(ħ/2mω) is 7.5 Å. The polaron is bound by 78.1 meV, and its mass is 0.89. With the band's anisotropy, the coupling is taken to add to the polaron's mass as α = 1.06 would in a round band. By direction and band, the masses run from about 0.39 to 1.3 or more, so one mass stands for them only roughly.", "Holes, at H: the conductivity mass is 3.2, and α uses ⟨√m⟩² = 7.6, over 2 bands. Summed over the polar modes, α is 2.83, and with a mean phonon of 87 meV the length √(ħ/2mω) is 2.4 Å. The polaron is bound by 255 meV, and its mass is 5.3. The bands' mixing, which is left out, would make the polaron heavier. By direction and band, the masses run from about 2.6 to 130 or more, so one mass stands for them only roughly. The polaron's binding and mass are unsure, and α is rough, since the length is too short for a model that treats the crystal as a continuum. None of these numbers for the holes counts as a value, since their band is so far from a parabola that the fitted conductivity mass may be far too light."]}, "run_times": {"this_property": ["r²SCAN DFPT Γ-point phonons, permittivity and Born charges with their ground state (8 atoms, 300 k-points, 400-point k-mesh for the field's response in a reduced basis): 40 s on 16 vCPUs (AMD EPYC).", "r²SCAN single point with band energies, 5 runs (8 atoms, 128 k-points): from 1 s (bands at 1 k-point) to 3 s (bands at 57 k-points) on 4 vCPUs (AMD EPYC), summing to 10 s.", "Together these used 11 vCPU-minutes."]}}